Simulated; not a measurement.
{"formula": "TbAs", "space_group": "Fm-3m", "property": "plasma frequency and Fermi velocity", "method": {"name": "r²SCAN", "program": "Our DFT code and BoltzTraP2 26.3.1", "known_error": "In our tests on 28 metals, its plasma frequencies missed the measured ones by 13% in the median and were mostly too high, most of all in the magnets Fe and FeSn, at 1.7 and 2.6 times the measured."}, "notes": ["BoltzTraP2 interpolated the bands from 145 irreducible k-points. The sums over the Fermi surface are at 300 K, without spin–orbit coupling. The plasma frequency is Drude's, unscreened. All electrons are taken to have one mean free path λ, which isn't calculated. Correlations that make electrons heavier are left out.", "The remaining notes are on the crystal's structure and ground state.", "Tb is calculated as trivalent, with its 4f electrons held in the core, so their moment and levels are left out. Its PAW file is pslibrary's, regenerated with an added f projector that was set by agreement with VASP."], "values": {"plasma_frequency_eV": 2.04, "rms_fermi_velocity_1e5_m_per_s": 6.86, "resistivity_times_mean_free_path_1e-16_ohm_m2": 83.0}, "structure": {"cell": {"a": 5.835}, "sites": [["Tb", "4a", 0, 0, 0], ["As", "4b", 0.5, 0.5, 0.5]], "relaxed_in": "r²SCAN", "starting_structure": "a measured one from the Crystallography Open Database"}, "ground_state": {"method": "r²SCAN", "program": "our DFT code", "energy_above_hull_meV_per_atom": 0, "magnetic_order_without_4f_moments": "none"}, "notes_on_the_results": {"notes": ["On their own k-mesh, these sums have 0.084 states per eV and atom at the Fermi level."]}, "run_times": {"this_property": ["Our DFT code, r²SCAN single point with band energies, 3 runs (2 atoms, 1,024 k-points): from 5 s (bands at 56 k-points) to 6 s (bands at 320 k-points) on 4 vCPUs (AMD EPYC), summing to 17 s.", "BoltzTraP2, band interpolation and Boltzmann transport, 2 runs (2 atoms, 4 bands): 9 s (145 irreducible k-points) and 10 s (56 irreducible k-points) on 4 vCPUs (AMD EPYC).", "Together these used 2.4 vCPU-minutes."]}}